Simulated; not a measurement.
{"formula": "InPO4", "space_group": "Cmcm", "property": "point defect", "of": {"defect": "Cl on O's site", "site": ["O", "8f", 0, 0.2537, 0.0609]}, "method": {"name": "r²SCAN supercell at one k-point, searched from several starting structures in PBEsol, relaxed in VASP, given its energies by single points in our DFT code, corrected for its size, and set against HSE06's band edges", "program": "VASP 6.6.1 for the supercells' structures, with our DFT code for their energies, our DFT code for the band edges and the permittivity, and pydefect 0.10.1 for the correction", "known_error": "Twenty donors' levels were 0.15 eV from measured ones on average, but the seven deeper than 0.1 eV were 0.4 off and the worst 1.4; formation energies were 0.5 eV off for Schottky and Frenkel pairs, nearly all in halides, and a like calculation of neutral oxygen vacancies was 0.8 eV off. All those tests but the oxygen vacancies' had VASP's energies for the supercells, and not our DFT code's. The cells weren't relaxed again in our DFT code, which would usually change the energies only slightly. A capture's relaxation and emission peak are more sensitive to that."}, "notes": ["Charges from +1 to −1 were calculated, in a supercell of 96 atoms whose images lie 10.7 Å apart. There, at one mean-value k-point, away from Γ, VASP relaxed twelve defect structures with PBEsol, and then, with r²SCAN, the best at each charge that the defect held. A relaxation stops, often at its first step in the second functional, once it is predicted to gain under 4 meV more in the first or 8 meV in the second, and that gain is counted. One that runs out of steps may have up to 50 meV left. The size correction (after Kumagai and Oba) uses a static permittivity of 6.1 to 11.8 by axis. Of two sites it is on the one that is lowest at a charge of +1, by 0.30 eV in PBEsol. Its other charges were started only there, and on another site its levels may differ.", "The remaining notes are on the crystal's structure and ground state.", "The gap in r²SCAN is typically 20 to 30% too narrow, by our tests."], "caution": "Some of these results are doubtful; see the notes after them.", "structure": {"cell": {"a": 5.334, "b": 8.029, "c": 6.813}, "sites": [["In", "4a", 0, 0, 0], ["P", "4c", 0, 0.3528, 0.25], ["O", "8f", 0, 0.2537, 0.0609], ["O", "8g", 0.239, 0.4666, 0.25]], "relaxed_in": "r²SCAN", "starting_structure": "a measured one from the Crystallography Open Database"}, "values": {"host_band_gap_eV": 4.46, "stable_charges": [1, 0, -1], "transition_levels": [{"charges": "+1/0", "above_valence_band_eV": 3.89, "below_conduction_band_eV": 0.57, "kind": "electron localised at the defect"}, {"charges": "0/-1", "above_valence_band_eV": null, "below_conduction_band_eV": null}], "formation_energy_with_fermi_level_at_valence_band_top_eV": {"+1": -1.02, "0": 2.88, "-1": 7.16}, "formation_energy_with_fermi_level_in_mid_gap_eV": 1.21, "growth_for_these_energies": {"favours_the_defect": "most", "chemical_potentials_from_elements_at_0_K_eV": {"Cl": -1.62, "O": -3.19}, "in_equilibrium_with": ["solid InCl₃ (structure by analogy)", "solid InP from the Materials Project", "solid InP₃O₉ from the Materials Project"]}, "unpaired_electrons": {"+1": 0, "0": 1, "-1": 0}, "capture_of_a_carrier": {"charge_before": 0, "captures": "hole", "zero_phonon_line_eV": 3.89, "relaxation_energy_eV": 1.41, "mean_phonon_energy_meV": 66, "huang_rhys_factor": 21.4, "classical_barrier_to_nonradiative_capture_eV": 1.09, "emission_peak_if_radiative_eV": 2.48, "emission_width_at_300_K_eV": 0.78}}, "ground_state": {"method": "r²SCAN", "program": "our DFT code", "energy_above_hull_meV_per_atom": 0, "magnetic_order": "none"}, "notes_on_the_results": {"notes": ["Aligned by the mean electrostatic potential, HSE06's valence-band top lies 0.84 eV below r²SCAN's, and its conduction-band bottom 0.30 eV above r²SCAN's, whose gap is 3.32 eV with the supercell's settings. Unless it is said below, a deep level stays put while those edges move, so its depth changes by that edge's shift.", "The formation energies and levels are from single points in our DFT code with r²SCAN, at the same k-point, on the structures that VASP relaxed: the perfect cell's and the defect's at charges of +1, 0 and −1, and also as the trapped electron distorts it. The elements' energies are our DFT code's too, as the chemical potentials are. The structures, the spins, the orbitals that decide which states count and the relaxation that follows a capture are VASP's. So are r²SCAN's own gap and band edges above, and the energy by which the perfect crystal traps a carrier, which therefore compares only roughly with the energies here.", "At the level (+1/0) the electron is localised on a single In (one with 1 Cl and 5 O neighbours). Its energy is taken from the orbital that it fills, in the distorted cell with that orbital empty, since r²SCAN would spread it out, and moves with the conduction-band bottom from r²SCAN to HSE06. The level (0/−1) isn't settled, since if the localised electron comes out too deep, it comes out too near the conduction band. The crossing (+1/−1) doesn't depend on that, and lies 4.09 eV above the valence-band top.", "At a charge of +1, it has 1 P at 2.03 Å and 1 In at 2.55 Å, where O had 1 P at 1.51 Å and 1 In at 2.08 Å, and lies 0.5 Å off the site. At a charge of −1, it has 1 In at 2.37 Å and 5 O at 2.76 to 2.85 Å, where O had 1 P at 1.51 Å, 1 In at 2.08 Å and 3 O at 2.58 to 2.79 Å (of which 1 P is now 3.18 Å away), and lies 1.0 Å off the site, and one P atom has moved 1.0 Å away from the defect's site. At a charge of 0 the defect has the localised electron. 53% of its orbital is on one In, with 8% on one O nearby. The In's 5 bonds to O, of 2.01 to 2.24 Å, lengthen by between 0.09 and 0.21 Å, and its bond to Cl, of 2.55 Å, lengthens by 0.19 Å.", "At a charge of 0 the defect can capture a hole from the valence-band top, which frees 3.89 eV. The atoms then move, by 3.3 amu^½ Å in mass-weighted distance, and give 1.41 eV to phonons, so the emission peaks at 2.48 eV. Of that relaxation, 0.38 eV is the correction for the cell's size, mostly for the ions' polarisation beyond it. The motion and its forces are only those within the cell. By the forces that set off that motion, the phonons' mean energy is 66 meV, and so the Huang–Rhys factor is 21. That makes the band 0.72 eV wide at half its height in the cold, and 0.78 eV at 300 K. The two states' parabolas cross 1.1 eV up, which is the classical barrier to capture without light. Any error in HSE06's gap passes into these energies. Stiff modes rule the phonons' mean energy, so the Huang–Rhys factor is a lower bound. The hole is taken from its band's edge, though by this method it first traps itself in this crystal, by 0.65 eV, which would lower the zero-phonon line by as much. In our tests in GaN, this method's emission peaks were 0.15 to 0.9 eV too low.", "These numbers aren't settled, and are only for information. Counted from the valence-band top, the runs put the level (0/−1) at 4.29 eV.", "Cl₂ and O₂ are taken as no richer than at 1000 K and 1 bar, and all else is at 0 K. With the Fermi level less than 1.02 eV above the valence-band top its energy is below zero, so it would form until it had pushed the Fermi level back. The supercell's shape and volume were held, and the strain around this Cl reaches its images, so the formation energies may be too high or too low.", "The charge 0 is stable by only 0.20 eV, which is within this method's error, so it may not be stable at all. Only the nearest neighbours are listed, so longer bonds may be left out. HSE06 often makes so wide a gap too narrow, by a few tenths of an eV or, in the widest, by over 2 eV, so levels may lie further from one edge or both than is given, and one just inside the true gap may be missed. The edges' error also passes into the formation energies of charged states, and of those with a shallow or localised carrier."]}, "run_times": {"this_property": ["Our DFT code, r²SCAN single point, 6 runs: from 4 s (12 atoms, 60 k-points) to 1.9 min (96 atoms, 1 k-point, spin-polarised) on 4 vCPUs, summing to 6.5 min.", "Our DFT code, HSE06 single point with band energies (12 atoms, 48 k-points, bands at 1 k-point): 19 s on 16 vCPUs (AMD EPYC).", "Our DFT code, r²SCAN single point with band energies, 2 runs (12 atoms, 180 k-points): 6 s (bands at 4 k-points) and 12 s (bands at 18 k-points) on 4 vCPUs.", "Our DFT code, r²SCAN DFPT Γ-point phonons, permittivity and Born charges with their ground state (12 atoms, 60 k-points, further k-points of its own for the field's response): 15 s on 16 vCPUs (AMD EPYC).", "pydefect, finite-size charge corrections, 15 runs: 2 to 4 s each on 4 vCPUs (AMD EPYC), summing to 39 s.", "Its runs, timed or not, include those on the perfect crystal, and any on an element, but not those behind its hull of competing phases."]}}